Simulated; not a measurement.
{"material": "amorphous Ge₂₂Se₃₉Te₃₉", "nominal_atomic_percent": {"Ge": 22.0, "Se": 39.0, "Te": 39.0}, "how_its_cells_were_made": "A learned potential (a NEP) cooled 6 melts of about 100 atoms (starting temperature 1200 K) at 0.7 K/ps, under 0.3 GPa, and another, PET-MAD, annealed them. VASP, in r²SCAN+rVV10 without spin, then relaxed each glass's atoms and volume at 0 K. The melts were cooled under a load, which was chosen to bring six trial glasses near their measured densities. So fast a quench leaves more disorder than a real glass has, and the composition may really crystallise or unmix.", "cell": "Number 5 of 6. One cell's values scatter about the glass's.", "atoms_in_the_cell": {"Ge": 22, "Se": 39, "Te": 39}, "structure": {"method": "A learned potential's quench, last relaxed in r²SCAN+rVV10 by our DFT code.", "cubic_cell_side_angstrom": 15.06, "positions_angstrom": {"Ge": [[4.55, 3.04, 9.66], [4.29, 8.64, 0.89], [2.76, 11.99, 12.76], [8.19, 10.63, 6.36], [14.73, 8.12, 6.38], [2.45, 15.03, 2.62], [11.89, 2.15, 6.08], [11.27, 12.53, 6.59], [11.2, 4.61, 7.86], [9.08, 14.41, 12.2], [7.68, 7.19, 2.46], [1.39, 11.67, 6.83], [5.9, 10.08, 4.38], [9.89, 12.85, 0.16], [14.4, 14.43, 6.57], [0.42, 0.86, 0.61], [14.89, 14.06, 12.39], [9.17, 4.49, 0.34], [6.9, 1.06, 10.07], [8.72, 12.89, 9.03], [14.09, 13.33, 8.78], [13.12, 7.43, 8.98]], "Se": [[10.81, 14.5, 13.79], [14.1, 0.79, 13.76], [9.44, 14.01, 7.06], [0.93, 10.53, 12.44], [12.04, 8.9, 10.52], [10.77, 2.28, 8.18], [13.77, 14.95, 10.45], [6.84, 12.14, 5.11], [8.15, 10.62, 8.71], [6.6, 13.83, 9.55], [2.67, 10.38, 0.96], [6.64, 2.82, 8.5], [1.55, 13.88, 5.91], [14.24, 1.7, 6.23], [3.49, 12.33, 15.0], [3.26, 7.09, 2.29], [10.27, 12.96, 10.77], [7.59, 13.47, 0.54], [0.57, 6.45, 4.92], [2.15, 14.13, 11.91], [2.79, 0.76, 0.39], [12.83, 5.12, 9.51], [7.79, 6.42, 0.22], [0.85, 11.86, 9.14], [4.16, 13.53, 3.32], [12.17, 4.49, 5.66], [12.37, 11.69, 8.49], [10.43, 10.56, 5.56], [9.83, 4.37, 13.12], [2.68, 2.55, 8.28], [4.82, 1.25, 11.2], [0.21, 14.23, 2.31], [7.11, 8.59, 5.8], [12.78, 13.53, 5.07], [12.4, 7.78, 6.74], [0.39, 7.98, 8.66], [4.8, 7.74, 13.8], [3.56, 9.76, 4.6], [8.81, 1.54, 11.35]], "Te": [[8.99, 4.93, 4.82], [3.56, 10.3, 7.09], [14.06, 11.85, 13.43], [6.16, 9.8, 12.97], [10.09, 10.24, 2.39], [13.56, 8.1, 14.25], [13.73, 6.79, 3.27], [14.51, 8.89, 1.59], [11.54, 13.2, 2.12], [3.69, 6.14, 6.82], [4.41, 10.78, 11.13], [7.37, 4.9, 12.17], [1.71, 4.94, 8.23], [10.05, 7.62, 3.44], [11.26, 0.98, 2.07], [10.89, 7.19, 12.02], [0.54, 7.13, 12.6], [14.98, 3.24, 1.59], [6.4, 5.59, 4.1], [5.43, 6.95, 8.93], [9.02, 6.02, 7.67], [0.11, 4.44, 12.16], [14.87, 10.43, 5.18], [8.09, 2.15, 0.74], [4.81, 4.0, 1.23], [2.52, 3.38, 12.97], [8.56, 7.0, 10.47], [5.86, 0.39, 3.06], [4.28, 5.32, 10.98], [2.33, 2.05, 4.26], [6.62, 9.64, 1.83], [13.1, 4.1, 14.86], [11.23, 4.38, 1.9], [6.89, 13.35, 13.14], [4.9, 1.79, 5.23], [2.78, 5.48, 0.11], [10.03, 10.32, 14.6], [5.96, 2.72, 14.12], [10.08, 1.13, 4.51]]}}, "density": {"method": "The volume that VASP's r²SCAN+rVV10 gave after the learned potential's quench.", "known_error": "It was about 4% under the measured density in 32 chalcogenide glasses and films.", "g_per_cm3": 4.69}, "thermal_conductivity": {"method": "Calculated by the harmonic theory of Allen and Feldman, in r²SCAN+rVV10 without spin, by our plane-wave PAW DFT code. That relaxed the cell's atoms again at its volume, to 0.003 eV/Å, and found its force constants by perturbation theory, at 300 eV and Γ. They were interpolated to 4×4×4 wavevectors, with the long-ranged forces of the Born charges. A mode's diffusivity sums its couplings to the others by the heat flux, and we gave that sum's delta function a Gaussian's standard deviation of 0.32 meV, which is four spacings of the lower half of the modes. The modes have Bose–Einstein statistics, and the structure is frozen at every temperature. Anharmonicity, the long free paths of sound waves, any electrons' heat and a film's interfaces are left out.", "known_error": "It usually reads low, and it failed its check on changes. For about 35 chalcogenide glasses and films at room temperature, it gave a median of about 0.75 of the measured value, and 0.6 to 1.15 for eight in ten. Most bulk selenides read about 0.7, as did Ge₂Sb₂Te₅, the best-measured film, while one laboratory's films and two Te-rich glasses mostly read high. It followed the changes among bulk Ge–Ga–Se glasses, but among like tellurides it did worse than assuming none. Other temperatures are unchecked, and many such glasses soften or crystallise below 600 K.", "at_300_k_w_per_m_k": 0.11, "along_x_y_and_z_at_300_k_w_per_m_k": [0.101, 0.111, 0.117], "by_temperature_w_per_m_k": {"100 K": 0.102, "150 K": 0.106, "200 K": 0.108, "250 K": 0.109, "300 K": 0.11, "400 K": 0.111, "500 K": 0.111, "600 K": 0.111}}, "dielectric_response": {"method": "Perturbation theory in r²SCAN+rVV10 by our DFT code, on one shifted k-point, with the ions' part from the harmonic modes at Γ. One soft mode can dominate that part in a cell.", "known_error": "These weren't checked against measurements, and defect levels in a quenched cell's gap can inflate them. In 99 chalcogenide cells the electronic constant was a median 6% above that of a method in VASP, and the static one 9%. In this cell, the program warned that the k-points may be too few for this response.", "electronic_dielectric_constant": 9.15, "static_dielectric_constant": 15.2, "mean_born_charges_e": {"Ge": 2.32, "Se": -1.26, "Te": -0.05}}, "run_times": ["r²SCAN+rVV10 relaxation, perturbation theory with a field and Allen–Feldman sums in our DFT code (100 atoms): 3,391 s on 16 vCPUs (AMD EPYC)."]}